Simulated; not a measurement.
{"formula": "Ba2NiMoO6", "space_group": "Fm-3m", "property": "lattice thermal conductivity", "of": {"temperature_K": 300}, "method": {"name": "the phonons' Boltzmann equation with three-phonon, four-phonon and isotope scattering but none by spins, and wave-like tunnelling between branches, on forces from r²SCAN+U", "program": "The DFT code, phono3py 4.13 and FourPhonon 1.3, with our own scripts for the force constants", "known_error": "In our test of r²SCAN near 300 K on 44 crystals that are bonded in three dimensions, it lay typically 13% above single crystals' measured values and 50% above polycrystals', and one in ten was off by a factor of 2. None of those was a metal or a magnet, or held hydrogen."}, "notes": ["The conductivity is a mean over directions, for the perfect lattice as it is at 0 K, whether or not that survives to this temperature.", "The force constants were fitted to the forces in 26 randomly displaced supercells, with Born charges found by perturbation theory with PBEsol+U, on the crystal as relaxed in that, with a U of 4.38 eV on Mo and 6.2 eV on Ni.", "The strongest bonds set the cubic forces' share, which says little of a loosely held atom.", "The carriers' medians are weighted by the heat that each mode carries, and that of the free path needn't be the product of the other two. These medians follow whichever modes still carry the heat, so more scattering can raise them.", "Branches are counted from the lowest at each wavevector.", "The phonons' mesh has 729 wavevectors, and a listed mode's share of the heat is that of all its equivalent wavevectors together. The modes nearest Γ also stand for the longer waves that the mesh misses, so their shares, and those of the lowest frequencies, depend on the mesh.", "Tunnelling between branches is in the conductivity, and is left out of the shares of the heat and of the medians.", "The grains' walls are taken to scatter every phonon.", "The heat capacity and the diffusivity too are the vibrations' alone.", "Wavevectors q are in the reciprocal axes of the conventional cell.", "The remaining notes are on the crystal's structure and ground state.", "In our tests on oxides of divalent Mn or Ni, the gap in r²SCAN with a U was mostly too narrow, by up to 1.8 eV.", "r²SCAN+U can choose the wrong magnetic order, or give one to a crystal that really has none."], "structure": {"cell": {"a": 8.068}, "sites": [["Ba", "8c", 0.25, 0.25, 0.25], ["Ni", "4a", 0, 0, 0], ["Mo", "4b", 0.5, 0.5, 0.5], ["O", "24e", 0.2613, 0, 0]], "relaxed_in": "r²SCAN+U (U = 2.4 eV on Ni and 2.7 eV on Mo)", "starting_structure": "a measured one from the Crystallography Open Database"}, "values": {"conductivity_W_per_m_K": 6.6, "isotopically_pure_conductivity_W_per_m_K": 6.7, "conductivity_in_100_nm_grains_W_per_m_K": 4.5, "frequency_below_which_heat_is_carried_in_100_nm_grains_cm-1": {"50%": 92, "90%": 289}, "percent_of_heat_by_the_lowest_three_branches_in_100_nm_grains": 52, "lattice_thermal_diffusivity_mm2_per_s": 2.6, "isochoric_heat_capacity_MJ_per_m3_K": 2.55, "heat_carriers": {"median_free_path_nm": 32, "median_speed_km_per_s": 3.0, "median_lifetime_ps": 10, "percent_of_heat_capacity_that_carries_half_the_heat": 0.92}, "frequency_below_which_heat_is_carried_cm-1": {"50%": 74, "90%": 226}, "percent_of_heat_by_frequency_cm-1": {"0 to 50": 35, "50 to 100": 31, "100 to 150": 10, "150 to 200": 11, "200 to 250": 5, "250 to 300": 1, "300 to 350": 1, "350 to 400": 2, "over 400": 4}, "percent_of_heat_by_branch": {"1": 17, "2": 21, "3": 28, "4": 4, "5": 2, "6": 4, "7 to 30": 24}, "modes_that_carry_the_most_heat": [{"branch": 3, "at": "q = (1/9, 1/9, 1/9)", "equivalent_wavevectors": 8, "frequency_cm-1": 49, "speed_km_per_s": 6.0, "lifetime_ps": 37, "percent_of_heat": 13.1}, {"branch": 3, "at": "q = (1/3, 1/9, 1/9)", "equivalent_wavevectors": 24, "frequency_cm-1": 86, "speed_km_per_s": 4.9, "lifetime_ps": 11, "percent_of_heat": 5.4}, {"branch": 1, "at": "q = (2/9, 0, 0)", "equivalent_wavevectors": 6, "frequency_cm-1": 33, "speed_km_per_s": 3.4, "lifetime_ps": 58, "percent_of_heat": 4.8}, {"branch": 2, "at": "q = (2/9, 0, 0)", "equivalent_wavevectors": 6, "frequency_cm-1": 33, "speed_km_per_s": 3.4, "lifetime_ps": 58, "percent_of_heat": 4.8}, {"branch": 3, "at": "q = (2/9, 2/9, 0)", "equivalent_wavevectors": 12, "frequency_cm-1": 76, "speed_km_per_s": 5.2, "lifetime_ps": 13, "percent_of_heat": 4.0}, {"branch": 2, "at": "q = (2/9, 2/9, 0)", "equivalent_wavevectors": 12, "frequency_cm-1": 46, "speed_km_per_s": 3.3, "lifetime_ps": 29, "percent_of_heat": 3.6}, {"branch": 2, "at": "q = (1/3, 1/9, 1/9)", "equivalent_wavevectors": 24, "frequency_cm-1": 51, "speed_km_per_s": 3.0, "lifetime_ps": 17, "percent_of_heat": 3.1}, {"branch": 2, "at": "q = (1/9, 1/9, 1/9)", "equivalent_wavevectors": 8, "frequency_cm-1": 26, "speed_km_per_s": 3.1, "lifetime_ps": 25, "percent_of_heat": 2.4}], "heat_capacity_weighted_anharmonic_linewidth_percent_of_frequency": 1.5, "cubic_forces_at_classical_thermal_displacements_percent_of_harmonic": 15, "four_phonon_percent_of_heat_carrying_phonons_scattering": 7, "tunnelling_percent_of_conductivity": 5}, "ground_state": {"method": "r²SCAN+U", "program": "dft", "energy_above_hull_meV_per_atom": 0, "magnetic_order": "antiferromagnetic"}, "notes_on_the_results": {"notes": ["The forces are those of the antiferromagnetic state that was calculated, at 0 K. Its spins then have less symmetry than the crystal, so the fit averages the force constants over their domains, and misses the harmonic forces by 1.4%. Heat that the spins carry is left out, and so is their scattering of phonons. That scattering would lower the lattice's part, above all where the spins are disordered. In our test at 300 K, MnF₂, MnO and MnTe, and NiO and Fe₂O₃ with a U, came out at 0.7 to 1.4 times their measured conductivities, but Cr₂O₃ at 3.4 times.", "The conductivity would be 8% higher without four-phonon scattering, and unchanged in the relaxation-time approximation.", "Our own correction for the longest sound waves, which phono3py's mesh samples poorly, gives 14% of the conductivity.", "Tunnelling isn't calculated again for the mean values without four-phonon scattering, with one isotope of each element and in grains, but is held at 0.31 W/(m K).", "By the fitted force constants, the lowest optical mode at Γ is 123 cm⁻¹, with 100% of its kinetic energy on Ba; and the lowest mode of the waves that double the cell, at L, is 83 cm⁻¹, moving the atoms mostly across the wavevector, with 76% of its kinetic energy on Ba and 16% on Mo.", "A separate calculation of its harmonic spectrum, by frozen waves, found no imaginary mode at its own wavevectors."]}, "run_times": {"this_property": ["Drawing of randomly displaced supercells: 1 s on 4 vCPUs (AMD EPYC).", "r²SCAN+U single point, 30 runs (spin-polarised): from 19 s (60 atoms, 6 k-points) to 57 s (100 atoms, 2×2×2 k-mesh) on 16 vCPUs (AMD EPYC), summing to 19 min.", "PBEsol+U single point, 2 runs (20 atoms, spin-polarised): 12 s (32 k-points) and 36 s (196 k-points) on 4 vCPUs (AMD EPYC).", "PBEsol+U relaxation (20 atoms, 32 k-points, spin-polarised, 5 steps): 18 s on 4 vCPUs (AMD EPYC).", "PBEsol+U single point with band energies, 3 runs (20 atoms, 196 k-points, spin-polarised): from 17 s (bands at 22 k-points) to 24 s (bands at 47 k-points) on 16 vCPUs (AMD EPYC), summing to 58 s.", "PBEsol+U DFPT permittivity and Born charges with their ground state (20 atoms, 64 k-points, 128-point k-mesh for the field's response in a reduced basis, spin-polarised): 2.8 min on 16 vCPUs (AMD EPYC).", "phono3py and FourPhonon, phonon Boltzmann transport with three-phonon scattering and randomly sampled four-phonon processes, after a fit of force constants to given forces (10 atoms, 729 three-phonon q-points): 69 s on 16 vCPUs (Intel Xeon).", "Together these used 6.3 vCPU-hours."]}}